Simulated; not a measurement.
{"case": "C in place of Si at the interface of SiO₂ on Si(110), graded model", "method": "The results below are calculated by density functional theory, and not measured. Each follows the name of its functional. The learned potential PET-MAD relaxed 293 starting structures. From its lowest, r²SCAN in our DFT code (PAW, 500 eV, Gaussian smearing of 0.1 eV) relaxed 22 to 0.02 eV/Å on a shifted 3×3 k-mesh, and gave the listed sites' values on 6×5. The slab has a dipole correction. Its two ends are held, at the distance that PET-MAD's relaxation or else the clean cell gave, unless r²SCAN's stress across it was over 0.3 GPa and so reset that. HSE06, also in our DFT code, ran on the whole cell at r²SCAN's structures. Its value is its difference from r²SCAN on 3×3, added to r²SCAN's. Taking that on 2×2 instead moves the energies and shifts that are given by up to 0.01 eV. For the lower density, only each region's lowest site, and any undistorted rival of a distorted one, were relaxed again by r²SCAN in a wider cell, with spin where they had it and values on 3×3. The meshes leave a change of under about 0.03 eV between the densities unresolved. A site has spin only where a moment is given. Nothing has spin–orbit coupling.", "check_against_measurements": "This method failed its check against measurements: at Si/SiO₂, r²SCAN missed six segregation energies from silicon's interior by 0.46 eV (root mean square), binding all five donors and acceptors 0.4 to 0.5 eV too weakly, and HSE06 did no better. Four energies that involve the oxide's interior put the dopant 2.5 to 4.6 eV too high there, and five potential steps missed measured changes in the band offset, mostly at unknown densities of dopant, by 1.06 eV, against 0.64 eV for guessing no change. No measurement tested the offsets themselves, which site is lowest, or any interface but SiO₂ on Si and on SiC.", "numerical_checks": "In 13 cases at insulators, r²SCAN single points in VASP came within 0.06 eV of our DFT code's for one segregation energy each and any shift, and a finer k-mesh moved those by up to 0.03 eV. A longer search found one lower site for that energy, of N by 0.18 eV, and a form of Se in Si that only a dense sheet can take.", "limits": "This is one ordered interface at 0 K, with one dopant atom in each cell. It has no steps, dislocations, vacancies, clusters or second phases, which can dominate a real sample, and nothing tests whether so much of the dopant would dissolve.", "interface": "Calculated figures here are r²SCAN's, unless another method is named. The slab has 30 Å of Si(110), at r²SCAN's lattice constant (a = 5.444 Å), under 16 Å of SiO₂. The oxide is one small network of SiO₄ tetrahedra, of about 2.3 g/cm³ on average, which stands in for the glass but repeats with the cell. The middle of its widest cage is about 2.9 Å from the nearest atom. No bond dangles, and hydrogen closes both outer faces. The cell has six Si atoms that bond both to O and to the semiconductor, with which they are counted. They lie over 1.9 Å of height, and of them four have one O neighbour and two have three O neighbours. Three O atoms each bridge two of them. It is from 176 networks that were annealed by switching bonds under a model of springs. Of the denser ones with this bonding, the learned potential PET-MAD picked and annealed four of low energy, and r²SCAN's energies chose among those. A real interface has many local structures, and this is only one. It was relaxed in r²SCAN with its top free, and its outer atoms at both ends are held from then on. Two dozen coolings of 3 ps with PET-MAD, which began at 700 to 1900 K, all returned to it.", "definitions": "The segregation energy is that of the cell with C on the lowest site found at the interface, less that with it on the lowest found in one side's interior, both in place of Si. It is negative where the dopant prefers the interface, which reaches from about 4.1 Å under the boundary to 3.4 Å over it. The boundary is the height at which Si, below, meets SiO₂. The energies in sites count from that lowest site at the interface. Every cell is neutral and has one dopant, so in an interior too the dopants form a sheet. Its carriers can pass to the other side, 1 to 2 nm away, so that reference isn't a bulk crystal's at a set Fermi level. The shift, or potential step, is the rise that the dopant gives to the bands of SiO₂ against those of Si, from the electrostatic potential at each side's deep atoms. C was also tried in place of O or as an interstitial, with DFT only where the potential put that near the lowest. Sites that replace different atoms are compared at the chemical potentials that the crystals Si and SiO₂ set, which is the oxygen-poor limit, with silica or germania in the quartz form.", "dopant_density_in_1e14_per_cm2": 1.59, "segregation_energy_eV": {"from the interior of Si": {"r2SCAN": -0.46, "HSE06": -0.45}, "from the interior of SiO₂": {"r2SCAN": null, "HSE06": null}}, "potential_step_eV": {"r2SCAN": 0.0, "HSE06": 0.0}, "lowest_site_at_the_interface": {"relaxed_in": "r2SCAN", "place": "the second atomic layer of Si", "sort": "in place of Si", "height_over_the_boundary_A": -3.2, "neighbours": "4 Si at 1.95 to 2.04 Å", "replaces_atom": 10}, "partition_energy_eV": {"inside SiO₂ less inside Si": {"r2SCAN": null, "HSE06": null}}, "at_a_lower_density_in_r2SCAN": {"dopant_density_in_1e14_per_cm2": 0.8, "segregation_energy_eV": {"from the interior of Si": -0.47, "from the interior of SiO₂": null}, "potential_step_eV": 0.0, "neighbours_at_the_interface": "4 Si at 1.96 to 2.03 Å"}, "sites": [{"relaxed_in": "r2SCAN", "place": "the interior of Si", "sort": "in place of Si", "height_over_the_boundary_A": -14.7, "neighbours": "4 Si at 2.00 to 2.04 Å", "replaces_atom": 43, "counts_as_the_interface": false, "energy_eV": {"r2SCAN": 0.46, "HSE06": 0.45}}, {"relaxed_in": "r2SCAN", "place": "the fifth atomic layer of Si", "sort": "in place of Si", "height_over_the_boundary_A": -9.0, "neighbours": "4 Si at 1.99 to 2.04 Å", "replaces_atom": 26, "counts_as_the_interface": false, "energy_eV": {"r2SCAN": 0.39}}, {"relaxed_in": "r2SCAN", "place": "the second atomic layer of Si", "sort": "in place of Si", "height_over_the_boundary_A": -3.2, "neighbours": "4 Si at 1.96 to 2.04 Å", "replaces_atom": 9, "counts_as_the_interface": true, "energy_eV": {"r2SCAN": 0.17}, "potential_step_eV": {"r2SCAN": 0.0}}, {"relaxed_in": "r2SCAN", "place": "the second atomic layer of Si", "sort": "in place of Si", "height_over_the_boundary_A": -3.2, "neighbours": "4 Si at 1.95 to 2.04 Å", "replaces_atom": 10, "counts_as_the_interface": true, "energy_eV": {"r2SCAN": 0.0, "HSE06": 0.0}, "potential_step_eV": {"r2SCAN": 0.0, "HSE06": 0.0}}, {"relaxed_in": "r2SCAN", "place": "the second atomic layer of Si", "sort": "in place of Si", "height_over_the_boundary_A": -3.2, "neighbours": "4 Si at 1.99 to 2.02 Å", "replaces_atom": 12, "counts_as_the_interface": true, "energy_eV": {"r2SCAN": 0.43}, "potential_step_eV": {"r2SCAN": 0.03}}, {"relaxed_in": "r2SCAN", "place": "the first atomic layer of Si", "sort": "in place of Si", "height_over_the_boundary_A": -1.4, "neighbours": "1 O at 1.45 Å and 3 Si at 1.97 to 2.13 Å", "replaces_atom": 6, "counts_as_the_interface": true, "energy_eV": {"r2SCAN": 1.89}, "potential_step_eV": {"r2SCAN": -0.03}}, {"relaxed_in": "r2SCAN", "place": "the second atomic layer of Si", "sort": "in place of Si", "height_over_the_boundary_A": -1.2, "neighbours": "4 Si at 2.00 to 2.05 Å", "replaces_atom": 113, "counts_as_the_interface": true, "energy_eV": {"r2SCAN": 0.2}, "potential_step_eV": {"r2SCAN": -0.04}}, {"relaxed_in": "r2SCAN", "place": "the interior of SiO₂", "sort": "in place of Si", "height_over_the_boundary_A": 8.2, "neighbours": "4 O at 1.38 to 1.39 Å", "replaces_atom": 122, "counts_as_the_interface": false, "energy_eV": {"r2SCAN": 5.65, "HSE06": 5.25}}, {"relaxed_in": "r2SCAN", "place": "the interior of SiO₂", "sort": "in place of O", "height_over_the_boundary_A": 9.1, "neighbours": "2 Si at 1.82 Å", "replaces_atom": 164, "moved_off_that_site_A": 0.6, "counts_as_the_interface": false, "energy_eV": {"r2SCAN": 3.53}}], "change_in_an_electrons_potential_energy": {"about": "In r²SCAN, with the dopant on that lowest site: the median over the other atoms in slices of 4 Å, against the deep atoms of Si.", "height_over_the_boundary_A": [-29, -25, -21, -18, -14, -10, -6, -2, 2, 6, 10, 14], "eV": [0.0, 0.0, 0.0, 0.0, 0.0, 0.01, -0.01, -0.04, -0.01, 0.0, 0.0, 0.0]}, "why_null": ["For r²SCAN's segregation energy from SiO₂, HSE06's segregation energy from SiO₂, r²SCAN's partition energy, HSE06's partition energy and the lower density's energy from SiO₂: such values for the interior of SiO₂ missed measurements by 2.5 eV or more, so the calculated energies in the oxide are given only in sites."], "structures": {"about": "Cartesian positions in Å, both relaxed in r²SCAN. The doped one has the lowest site at the interface, and began from PET-MAD's relaxed structure. Atoms count from 1.", "cell": [[6.668, 0.0, 0.0], [0.0, 9.4299, 0.0], [0.0, 0.0, 60.9979]], "boundary_z": 37.82, "held_atoms": [91, 92, 93, 94, 95, 96, 97, 98, 99, 100, 101, 102, 118, 120, 124, 126, 127, 128, 129, 130, 133, 145, 156, 165], "clean": ["Si 0.567 1.468 48.106", "Si 3.583 3.421 53.250", "Si 2.363 8.650 47.657", "Si 4.360 9.141 45.310", "Si 5.279 6.269 39.639", "Si 2.171 5.567 36.552", "Si 3.274 2.391 34.633", "Si 5.557 3.110 34.696", "Si 3.353 0.015 34.574", "Si 1.094 6.248 34.591", "Si 5.528 5.514 34.767", "Si 1.155 8.598 34.629", "Si 2.209 3.135 32.686", "Si 4.441 6.265 32.781", "Si 4.466 8.627 32.688", "Si 2.220 5.480 32.687", "Si 0.011 0.001 32.736", "Si 6.649 2.363 32.731", "Si 5.549 5.493 30.831", "Si 5.548 3.136 30.798", "Si 1.115 8.644 30.801", "Si 1.103 6.286 30.785", "Si 3.342 9.411 30.773", "Si 3.331 2.338 30.779", "Si 4.442 6.275 28.891", "Si 4.449 8.631 28.855", "Si 0.001 9.424 28.873", "Si 2.218 3.134 28.862", "Si 2.218 5.494 28.866", "Si 6.663 2.351 28.872", "Si 3.331 2.349 26.940", "Si 5.553 3.135 26.946", "Si 3.334 9.421 26.936", "Si 1.108 6.279 26.943", "Si 5.553 5.492 26.959", "Si 1.111 8.637 26.946", "Si 2.220 3.136 25.016", "Si 4.443 6.279 25.029", "Si 4.444 8.636 25.014", "Si 2.220 5.494 25.019", "Si 6.666 9.423 25.021", "Si 6.665 2.350 25.020", "Si 5.554 5.494 23.101", "Si 5.554 3.136 23.095", "Si 1.110 8.638 23.095", "Si 1.109 6.280 23.094", "Si 3.332 9.423 23.091", "Si 3.332 2.350 23.093", "Si 4.443 6.280 21.173", "Si 4.444 8.638 21.168", "Si 6.666 9.424 21.170", "Si 2.221 3.137 21.169", "Si 2.220 5.495 21.170", "Si 6.666 2.352 21.170", "Si 3.332 2.352 19.244", "Si 5.555 3.138 19.245", "Si 3.332 9.424 19.244", "Si 1.109 6.282 19.245", "Si 5.555 5.495 19.247", "Si 1.110 8.639 19.245", "Si 2.221 3.139 17.319", "Si 4.444 6.282 17.321", "Si 4.444 8.639 17.319", "Si 2.221 5.496 17.320", "Si 6.666 9.426 17.320", "Si 6.666 2.353 17.320", "Si 5.555 5.497 15.396", "Si 5.555 3.140 15.395", "Si 1.110 8.640 15.395", "Si 1.110 6.283 15.395", "Si 3.333 9.426 15.395", "Si 3.333 2.354 15.395", "Si 4.444 6.284 13.471", "Si 4.444 8.641 13.470", "Si 6.667 9.427 13.471", "Si 2.222 3.140 13.470", "Si 2.222 5.498 13.471", "Si 6.667 2.355 13.471", "Si 3.334 2.355 11.547", "Si 5.555 3.142 11.547", "Si 3.333 9.428 11.547", "Si 1.110 6.285 11.547", "Si 5.556 5.499 11.547", "Si 1.111 8.642 11.547", "Si 2.221 3.143 9.626", "Si 4.444 6.286 9.626", "Si 4.446 8.642 9.626", "Si 2.223 5.499 9.626", "Si 6.666 9.430 9.626", "Si 0.001 2.356 9.626", "Si 5.557 5.501 7.713", "Si 5.557 3.143 7.713", "Si 1.111 8.644 7.713", "Si 1.111 6.287 7.713", "Si 3.334 0.000 7.713", "Si 3.334 2.357 7.713", "H 4.857 5.996 6.500", "H 6.257 2.648 6.500", "H 0.411 9.139 6.500", "H 1.811 5.792 6.500", "H 4.034 8.935 6.500", "H 2.634 2.852 6.500", "Si 6.418 1.852 45.154", "Si 0.259 4.402 48.715", "Si 2.346 7.737 43.420", "Si 0.923 7.784 38.429", "Si 4.346 6.399 36.691", "Si 4.501 8.812 36.525", "Si 3.590 4.908 43.981", "Si 5.688 4.008 41.790", "Si 1.596 2.778 43.025", "Si 2.206 3.159 36.647", "Si 0.143 9.240 36.651", "Si 5.937 0.711 50.585", "Si 6.625 2.201 36.651", "Si 3.734 1.757 40.960", "Si 3.093 8.274 40.574", "Si 1.174 1.818 52.686", "Si 0.315 7.496 45.558", "Si 0.372 7.428 51.647", "Si 2.491 6.385 49.655", "Si 5.752 4.823 45.959", "Si 5.042 5.104 50.980", "Si 3.822 0.589 52.675", "Si 3.871 2.070 37.960", "H 0.418 1.732 53.941", "H 3.541 4.177 54.505", "H 4.339 8.832 53.365", "H 0.593 7.793 53.045", "O 2.201 0.548 52.576", "O 5.015 1.116 44.850", "O 0.981 3.002 48.362", "O 2.069 3.185 52.666", "O 5.935 1.126 49.021", "O 5.844 4.786 47.569", "O 6.095 4.271 50.087", "O 3.858 0.455 37.638", "O 2.616 3.622 43.957", "O 5.730 4.968 40.485", "O 2.706 6.184 43.600", "O 0.297 1.226 46.535", "O 1.432 5.500 48.815", "O 6.576 8.674 50.731", "O 1.759 0.462 48.503", "O 5.826 6.357 51.617", "O 5.037 2.548 41.501", "O 6.431 7.404 39.507", "O 0.169 1.768 51.427", "O 3.801 5.553 50.061", "O 0.154 5.900 45.423", "O 2.452 1.995 41.908", "O 3.427 9.274 46.617", "O 2.141 8.436 39.276", "O 6.182 3.418 45.329", "O 4.240 5.125 45.458", "O 4.500 4.187 52.180", "O 5.511 8.101 45.724", "O 1.756 6.862 51.020", "O 5.438 2.569 37.777", "O 0.974 8.060 44.201", "O 3.535 8.634 44.030", "O 4.030 6.973 40.387", "O 2.147 8.062 41.863", "O 1.219 7.853 46.839", "O 4.214 1.937 53.514", "O 4.800 4.745 42.921", "O 0.532 3.767 42.305", "O 4.002 0.166 40.816", "O 3.408 2.334 39.487", "O 2.989 7.616 48.728", "O 1.357 6.344 37.779", "O 4.891 5.794 38.137", "O 4.431 0.701 51.171", "O 0.819 1.691 43.951"], "doped": ["Si 0.565 1.468 48.105", "Si 3.583 3.422 53.251", "Si 2.360 8.651 47.655", "Si 4.355 9.140 45.308", "Si 5.246 6.201 39.618", "Si 2.152 5.673 36.299", "Si 3.323 2.374 34.723", "Si 5.644 3.169 34.800", "Si 3.341 -0.046 34.669", "C 1.163 6.268 34.725", "Si 5.899 5.633 34.858", "Si 1.182 8.288 34.729", "Si 2.217 3.229 32.873", "Si 4.475 6.280 33.012", "Si 4.505 8.624 32.811", "Si 2.134 5.607 33.132", "Si 0.064 -0.076 32.904", "Si 6.719 2.310 32.902", "Si 5.553 5.487 31.050", "Si 5.587 3.122 30.988", "Si 1.136 8.649 30.949", "Si 1.122 6.301 31.080", "Si 3.350 9.455 30.946", "Si 3.347 2.398 30.969", "Si 4.458 6.289 29.107", "Si 4.462 8.654 29.040", "Si 0.015 9.439 29.040", "Si 2.240 3.153 29.044", "Si 2.230 5.506 29.129", "Si 6.686 2.364 29.051", "Si 3.351 2.363 27.126", "Si 5.571 3.153 27.134", "Si 3.349 9.434 27.120", "Si 1.123 6.293 27.183", "Si 5.564 5.510 27.166", "Si 1.127 8.649 27.127", "Si 2.236 3.150 25.209", "Si 4.457 6.293 25.232", "Si 4.458 8.649 25.201", "Si 2.231 5.507 25.245", "Si 6.680 9.436 25.207", "Si 6.681 2.364 25.211", "Si 5.566 5.506 23.303", "Si 5.568 3.149 23.288", "Si 1.122 8.649 23.286", "Si 1.122 6.292 23.310", "Si 3.344 9.436 23.282", "Si 3.345 2.364 23.285", "Si 4.455 6.291 21.375", "Si 4.455 8.649 21.360", "Si 6.677 9.434 21.362", "Si 2.233 3.149 21.363", "Si 2.231 5.506 21.379", "Si 6.678 2.362 21.364", "Si 3.342 2.362 19.439", "Si 5.565 3.148 19.440", "Si 3.342 9.434 19.438", "Si 1.120 6.291 19.450", "Si 5.564 5.505 19.447", "Si 1.119 8.648 19.439", "Si 2.230 3.147 17.515", "Si 4.452 6.290 17.520", "Si 4.452 8.648 17.514", "Si 2.229 5.505 17.522", "Si 6.675 9.433 17.515", "Si 6.675 2.361 17.515", "Si 5.561 5.504 15.594", "Si 5.562 3.146 15.591", "Si 1.116 8.647 15.590", "Si 1.117 6.289 15.595", "Si 3.339 9.433 15.590", "Si 3.339 2.360 15.590", "Si 4.450 6.289 13.669", "Si 4.449 8.646 13.666", "Si 6.672 9.432 13.666", "Si 2.227 3.146 13.667", "Si 2.226 5.503 13.669", "Si 6.672 2.360 13.666", "Si 3.337 2.359 11.743", "Si 5.559 3.145 11.744", "Si 3.336 9.432 11.743", "Si 1.114 6.288 11.745", "Si 5.560 5.502 11.745", "Si 1.114 8.645 11.743", "Si 2.223 3.145 9.823", "Si 4.446 6.288 9.823", "Si 4.448 8.644 9.822", "Si 2.225 5.501 9.823", "Si 6.668 9.432 9.823", "Si 0.003 2.358 9.822", "Si 5.557 5.501 7.909", "Si 5.557 3.143 7.909", "Si 1.111 8.644 7.909", "Si 1.111 6.287 7.909", "Si 3.334 0.000 7.909", "Si 3.334 2.357 7.909", "H 4.857 5.996 6.696", "H 6.257 2.648 6.696", "H 0.411 9.139 6.696", "H 1.811 5.792 6.696", "H 4.034 8.935 6.696", "H 2.634 2.852 6.696", "Si 6.414 1.851 45.156", "Si 0.256 4.402 48.715", "Si 2.344 7.735 43.417", "Si 0.942 7.743 38.388", "Si 4.417 6.435 36.652", "Si 4.532 8.852 36.602", "Si 3.592 4.905 43.978", "Si 5.678 3.977 41.795", "Si 1.591 2.776 43.023", "Si 2.252 3.238 36.660", "Si 0.178 9.220 36.671", "Si 5.938 0.711 50.586", "Si 6.709 2.210 36.701", "Si 3.735 1.749 40.978", "Si 3.104 8.247 40.574", "Si 1.174 1.818 52.686", "Si 0.312 7.495 45.554", "Si 0.372 7.428 51.647", "Si 2.489 6.384 49.655", "Si 5.750 4.823 45.962", "Si 5.041 5.104 50.980", "Si 3.822 0.589 52.675", "Si 3.930 2.140 37.999", "H 0.418 1.732 53.941", "H 3.541 4.177 54.505", "H 4.339 8.833 53.365", "H 0.593 7.793 53.045", "O 2.201 0.548 52.576", "O 5.011 1.116 44.852", "O 0.976 3.003 48.358", "O 2.069 3.185 52.666", "O 5.934 1.125 49.022", "O 5.838 4.789 47.572", "O 6.094 4.269 50.088", "O 3.866 0.523 37.677", "O 2.615 3.621 43.951", "O 5.676 4.884 40.451", "O 2.713 6.185 43.597", "O 0.294 1.222 46.535", "O 1.429 5.499 48.816", "O 6.577 8.674 50.731", "O 1.759 0.464 48.502", "O 5.826 6.357 51.617", "O 5.042 2.500 41.566", "O 6.467 7.251 39.436", "O 0.169 1.768 51.427", "O 3.801 5.554 50.060", "O 0.156 5.897 45.428", "O 2.442 1.979 41.911", "O 3.428 9.271 46.620", "O 2.164 8.347 39.263", "O 6.181 3.417 45.335", "O 4.239 5.122 45.455", "O 4.500 4.187 52.180", "O 5.504 8.095 45.712", "O 1.757 6.861 51.021", "O 5.526 2.553 37.846", "O 0.968 8.053 44.194", "O 3.524 8.643 44.029", "O 4.081 6.971 40.434", "O 2.147 8.053 41.858", "O 1.214 7.860 46.834", "O 4.214 1.937 53.514", "O 4.802 4.740 42.918", "O 0.532 3.767 42.296", "O 3.984 0.161 40.792", "O 3.449 2.390 39.522", "O 2.983 7.616 48.726", "O 1.405 6.385 37.594", "O 4.729 5.757 38.142", "O 4.431 0.700 51.171", "O 0.813 1.693 43.951"]}, "run_times": ["r²SCAN relaxation in our DFT code, 32 runs (174 to 348 atoms): 93 to 678 s each on 16 vCPUs (AMD EPYC).", "search of the dopant's sites with the learned potential PET-MAD (174 atoms): 991 s on 16 vCPUs (AMD EPYC).", "r²SCAN single point in our DFT code, 25 runs (2 to 348 atoms): 4 to 482 s each on 16 vCPUs (AMD EPYC).", "HSE06 single point in our DFT code, 4 runs (174 atoms): 129 to 162 s each on 32 vCPUs (AMD EPYC).", "HSE06 single point in our DFT code, 4 runs (174 atoms): 112 to 154 s each on 16 vCPUs (AMD EPYC).", "r²SCAN band edges of a bulk crystal in our DFT code, 2 runs (2 atoms): 4 to 5 s each on 16 vCPUs (AMD EPYC).", "HSE06 band edges of a bulk crystal in our DFT code (2 atoms): 6 s on 16 vCPUs (AMD EPYC)."]}